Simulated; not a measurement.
{"material": "amorphous SiO₂/largely crystalline HfO₂ with an oxide layer of 75% Mg and 25% Ga", "family": "dipole layers between amorphous silica and largely crystalline hafnia", "design": {"dopant": "Ga", "codopant": "Mg", "share": 75}, "added_cations_1e14_per_cm2": {"Ga": 1.81, "Mg": 5.44}, "method": "Learned potentials made this structure. NEP89 quenched the two films, and PET-MAD relaxed them, and then, with every mass set to 25 u, melted the middle of the stack at 5000 K, held it at 3200 K for 4.5 ps, cooled it to 1400 K in 9 ps and then to 100 K, and relaxed it. r²SCAN at 500 eV (PAW, Γ point, dipole correction) then relaxed it for up to 12 steps, towards 0.12 eV/Å. Atoms tagged 0 stayed where the potentials put them, and those tagged 2 moved as one body. The undoped stacks' and crystalline oxides' values were calculated beforehand in the DFT code, with the same PAW files. A threshold shift is the vacuum step of a blank, which is the same stack with a layer of HfO₂, less this stack's.", "check_against_measurements": "This method missed its check: for six elements, differences between mean shifts were 0.32 V off, where 0.25 was allowed and predicting no change gives 0.44. That supports a large change's direction, and not its size. The other quantities are unchecked. No measured shift was compared for Ga.", "limits": "There is no silicon channel, gate metal or fixed charge, and the layer was put at the interface by hand. The potentials have no explicit long-range electrostatics. PET-MAD's energies favour large dipoles more than r²SCAN's do, so it probably exaggerates differences between layers. The slab's free faces can set its gap. The melt's height is fixed by an assumed volume for each oxide, which the added thickness mostly repeats.", "note": "This is one small glass. Its step scatters from glass to glass by 0.6 to 1.2 V, depending on the layer, so only the mean of many is a prediction. A state's shares are as the DFT code divides it among the atoms, and another division would give other shares.", "zero_of_the_shifts": "The blank only adds HfO₂ to HfO₂, which should shift nothing, yet its vacuum step lies 0.26 ± 0.05 V from that of the stack with no layer, for an unknown cause. So the zero of these shifts is unsure by about that much, and those from the blank were mostly more negative than the measured ones. This layer's mean shift is negative from the blank and positive from the stack with no layer, so the calculation doesn't show which way it moves a threshold.", "threshold_shift_of_all_cells_V": {"mean": -0.257, "standard_error": 0.077, "cells": 128, "mean_from_the_stack_with_no_layer": 0.007}, "r2SCAN": {"vacuum_step_hafnia_less_silica_eV": -2.123, "slab_gap_eV": 3.599, "highest_filled_state_shares": {"O": 0.95, "Si": 0.04, "Hf": 0.0, "Mg": 0.01, "Ga": 0.0}, "lowest_empty_state_shares": {"O": 0.4, "Si": 0.0, "Hf": 0.6, "Mg": 0.0, "Ga": 0.0}, "threshold_shift_V": 1.35, "largest_force_left_eV_per_angstrom": 0.086, "dopants": {"Ga": {"effective_coordination_number": 3.95, "oxygen_bond_angstrom": 1.834, "share_of_its_oxygens_on_Si": 0.75, "share_of_its_oxygens_on_Hf": 0.25}, "Mg": {"effective_coordination_number": 4.38, "oxygen_bond_angstrom": 2.049, "share_of_its_oxygens_on_Si": 0.75, "share_of_its_oxygens_on_Hf": 0.35}}, "Si_O_Si_bridges": 39, "oxygens_on_one_Si": 18, "O_O_bonds": 0}, "structure_from_the_learned_potentials": {"cell_angstrom": [10.5, 10.5, 28.0], "elements": "O O O O O O Si O O O O Si O Si O O O O O O Si Si O O O Si O O Si Si O O Si O O O Si Si O O O Si O Si O Si O O O O O Si Si Si O O Si Si O Si O Si O Si O O O Si O O O Si O O O Hf O O O Hf Hf Hf O O O Hf Hf O O O O O O O O O O O Hf O O Hf O Hf O Hf O O Hf Hf O O Hf O O Hf Hf Hf O O O O O Hf Hf Hf O O O O O O Hf O O O Hf Hf O O Hf Hf O O O Mg Mg O O Mg Mg O O O Ga O Mg Ga O Mg O", "tags": "10001101011011010100010001101011110100110100101110011000110110110010001012112222121121221212222111111221211221212112211222212111121221121112221211111111111111111", "positions_angstrom": [[9.213, 7.145, 17.123], [0.661, 9.747, 8.196], [6.392, 0.08, 5.931], [7.056, 6.276, 7.821], [0.631, 2.468, 12.35], [6.513, 4.271, 9.424], [3.548, 4.322, 8.442], [0.742, 3.921, 14.413], [1.014, 5.761, 5.573], [2.101, 8.737, 10.262], [6.033, 9.942, 13.096], [2.032, 4.522, 5.872], [3.564, 9.339, 12.46], [6.675, 9.305, 9.973], [0.21, 8.219, 6.078], [8.87, 2.063, 9.599], [8.786, 9.761, 6.92], [3.32, 5.313, 9.755], [6.623, 9.384, 8.345], [3.448, 2.837, 9.09], [7.683, 5.137, 8.752], [4.834, 10.229, 12.065], [4.848, 4.446, 7.473], [6.923, 8.059, 5.995], [3.56, 4.6, 5.22], [10.41, 5.569, 9.374], [8.002, 1.939, 15.249], [0.083, 6.417, 7.984], [1.62, 10.066, 9.487], [8.781, 2.547, 7.945], [6.942, 7.858, 10.709], [7.111, 5.35, 11.804], [2.285, 8.53, 11.872], [5.629, 9.442, 16.918], [0.452, 0.403, 5.817], [2.997, 2.796, 13.745], [10.4, 6.648, 6.374], [6.131, 1.59, 6.498], [2.118, 4.613, 12.115], [1.212, 6.858, 16.525], [1.228, 3.154, 5.423], [4.464, 2.594, 13.068], [7.602, 1.926, 7.057], [0.953, 1.858, 6.384], [0.425, 4.074, 9.487], [5.069, 4.354, 5.866], [8.826, 5.749, 9.74], [5.285, 9.889, 10.54], [8.925, 1.122, 12.385], [2.431, 1.623, 6.993], [10.278, 2.245, 7.438], [1.646, 3.434, 13.124], [8.133, 1.312, 10.936], [3.51, 1.493, 8.185], [5.62, 2.829, 5.546], [5.017, 1.381, 7.652], [6.895, 6.894, 12.033], [8.376, 6.03, 14.291], [8.871, 6.285, 5.888], [2.261, 5.747, 10.943], [0.87, 0.57, 10.498], [7.275, 6.494, 6.229], [8.158, 7.166, 13.118], [10.33, 7.516, 15.95], [2.263, 4.556, 7.484], [8.531, 4.134, 7.813], [7.865, 10.313, 10.411], [10.399, 9.663, 6.75], [6.222, 5.468, 5.474], [3.064, 0.186, 8.995], [2.882, 6.93, 11.929], [7.186, 9.444, 6.81], [0.455, 9.483, 18.412], [4.085, 10.387, 22.768], [4.078, 9.205, 18.96], [9.445, 8.298, 18.792], [9.321, 2.741, 20.766], [7.581, 7.947, 22.722], [7.587, 10.39, 22.77], [5.832, 3.988, 22.35], [5.973, 2.846, 18.563], [7.584, 1.33, 21.245], [5.774, 1.468, 17.088], [6.162, 4.205, 16.629], [4.082, 2.694, 22.717], [0.729, 0.203, 16.45], [4.087, 6.575, 21.244], [9.334, 0.211, 20.956], [0.417, 0.999, 14.706], [4.081, 5.138, 22.776], [9.458, 1.052, 17.272], [2.327, 2.734, 20.765], [0.587, 5.134, 22.78], [9.329, 7.988, 20.765], [5.836, 0.212, 20.953], [8.236, 4.397, 14.21], [7.356, 6.498, 15.45], [4.297, 3.946, 18.58], [2.521, 2.755, 18.61], [7.623, 9.808, 15.169], [0.626, 2.129, 19.109], [5.836, 9.24, 22.342], [5.83, 2.738, 20.762], [4.189, 5.381, 17.054], [7.582, 5.139, 22.78], [9.265, 2.654, 18.556], [7.723, 9.374, 18.363], [0.577, 2.692, 22.721], [9.331, 3.989, 22.355], [5.948, 8.307, 18.577], [5.836, 5.459, 20.96], [4.109, 1.464, 19.116], [7.584, 6.578, 21.25], [3.474, 6.627, 18.5], [2.414, 1.429, 17.112], [2.338, 9.236, 22.343], [0.588, 6.572, 21.248], [7.491, 0.305, 16.784], [5.805, 6.632, 17.492], [2.343, 7.984, 20.758], [7.576, 2.696, 22.723], [4.091, 7.945, 22.716], [9.335, 5.462, 20.968], [2.176, 8.123, 18.509], [4.084, 1.326, 21.243], [0.765, 4.883, 16.147], [0.554, 6.972, 19.192], [3.734, 5.59, 15.195], [9.702, 4.207, 17.148], [0.592, 7.943, 22.715], [7.586, 1.554, 19.091], [2.335, 5.456, 20.958], [9.335, 9.241, 22.348], [10.366, 9.045, 15.668], [7.652, 6.874, 19.132], [0.585, 10.383, 22.774], [7.621, 5.705, 17.422], [4.054, 0.098, 17.498], [7.638, 4.068, 18.685], [2.332, 0.208, 20.954], [0.583, 1.324, 21.247], [2.333, 3.988, 22.35], [2.211, 4.271, 17.279], [5.836, 7.987, 20.758], [4.786, 4.002, 12.287], [9.678, 2.445, 14.102], [0.379, 2.428, 10.348], [2.516, 9.412, 16.873], [0.852, 6.347, 10.467], [6.547, 8.388, 14.361], [0.416, 0.324, 12.628], [5.645, 2.355, 14.157], [5.625, 7.15, 13.022], [4.359, 1.294, 12.124], [6.284, 3.907, 11.159], [9.942, 6.345, 14.835], [4.142, 5.892, 13.296], [6.857, 3.364, 15.107], [6.877, 2.197, 11.4], [7.315, 0.725, 13.743], [1.018, 8.972, 12.693]]}, "structure_after_r2SCAN": {"cell_angstrom": [10.5, 10.5, 28.0], "elements": "O O O O O O Si O O O O Si O Si O O O O O O Si Si O O O Si O O Si Si O O Si O O O Si Si O O O Si O Si O Si O O O O O Si Si Si O O Si Si O Si O Si O Si O O O Si O O O Si O O O Hf O O O Hf Hf Hf O O O Hf Hf O O O O O O O O O O O Hf O O Hf O Hf O Hf O O Hf Hf O O Hf O O Hf Hf Hf O O O O O Hf Hf Hf O O O O O O Hf O O O Hf Hf O O Hf Hf O O O Mg Mg O O Mg Mg O O O Ga O Mg Ga O Mg O", "tags": "10001101011011010100010001101011110100110100101110011000110110110010001012112222121121221212222111111221211221212112211222212111121221121112221211111111111111111", "positions_angstrom": [[9.62, 7.309, 16.756], [0.661, 9.747, 8.196], [6.392, 0.08, 5.931], [7.056, 6.276, 7.821], [0.776, 2.589, 12.221], [6.53, 4.235, 9.395], [3.548, 4.322, 8.442], [0.912, 4.032, 14.295], [1.014, 5.761, 5.573], [2.09, 8.741, 10.243], [5.96, 10.193, 13.109], [2.032, 4.522, 5.872], [3.526, 9.492, 12.408], [6.662, 9.365, 9.948], [0.21, 8.219, 6.078], [8.902, 2.082, 9.558], [8.786, 9.761, 6.92], [3.36, 5.374, 9.699], [6.623, 9.384, 8.345], [3.448, 2.837, 9.09], [7.683, 5.137, 8.752], [4.807, 10.37, 12.015], [4.848, 4.446, 7.473], [6.923, 8.059, 5.995], [3.56, 4.6, 5.22], [10.413, 5.591, 9.378], [8.231, 2.207, 14.907], [0.083, 6.417, 7.984], [1.624, 10.066, 9.462], [8.781, 2.547, 7.945], [6.906, 7.9, 10.594], [6.947, 5.458, 11.813], [2.315, 8.569, 11.845], [5.864, 9.537, 16.331], [0.452, 0.403, 5.817], [3.118, 2.883, 13.71], [10.4, 6.648, 6.374], [6.131, 1.59, 6.498], [2.243, 4.714, 12.057], [1.591, 7.251, 16.095], [1.228, 3.154, 5.423], [4.535, 2.721, 12.953], [7.602, 1.926, 7.057], [0.953, 1.858, 6.384], [0.437, 4.104, 9.473], [5.069, 4.354, 5.866], [8.82, 5.738, 9.762], [5.288, 9.971, 10.52], [9.087, 1.204, 12.242], [2.431, 1.623, 6.993], [10.278, 2.245, 7.438], [1.795, 3.515, 13.022], [8.21, 1.349, 10.869], [3.51, 1.493, 8.185], [5.62, 2.829, 5.546], [5.017, 1.381, 7.652], [6.982, 7.031, 11.961], [8.726, 6.264, 13.936], [8.871, 6.285, 5.888], [2.318, 5.824, 10.881], [0.881, 0.568, 10.477], [7.275, 6.494, 6.229], [8.454, 7.25, 12.686], [10.656, 7.808, 15.548], [2.263, 4.556, 7.484], [8.531, 4.134, 7.813], [7.859, 10.354, 10.408], [10.399, 9.663, 6.75], [6.222, 5.468, 5.474], [3.064, 0.186, 8.995], [2.988, 7.015, 11.844], [7.186, 9.444, 6.81], [0.871, 9.826, 18.152], [4.444, 10.722, 22.3], [4.454, 9.57, 18.505], [9.81, 8.621, 18.308], [9.68, 3.076, 20.298], [7.94, 8.282, 22.254], [7.946, 10.725, 22.302], [6.192, 4.323, 21.882], [6.311, 3.09, 18.108], [7.943, 1.665, 20.777], [6.145, 1.633, 16.682], [6.44, 4.448, 16.25], [4.442, 3.029, 22.249], [1.098, 0.504, 16.157], [4.446, 6.91, 20.776], [9.693, 0.546, 20.488], [0.674, 1.12, 14.397], [4.441, 5.473, 22.308], [9.812, 1.387, 16.864], [2.686, 3.069, 20.297], [0.947, 5.469, 22.312], [9.688, 8.323, 20.296], [6.195, 0.546, 20.485], [8.555, 4.631, 13.911], [7.75, 6.763, 15.116], [4.644, 4.217, 18.193], [2.865, 3.027, 18.186], [7.954, 10.081, 14.768], [0.981, 2.372, 18.661], [6.196, 9.575, 21.874], [6.189, 3.073, 20.294], [4.524, 5.655, 16.767], [7.942, 5.474, 22.312], [9.622, 2.982, 18.136], [8.031, 9.631, 17.889], [0.937, 3.027, 22.252], [9.69, 4.324, 21.886], [6.254, 8.551, 18.094], [6.195, 5.794, 20.492], [4.48, 1.76, 18.65], [7.943, 6.913, 20.782], [3.956, 6.998, 18.236], [2.795, 1.742, 16.652], [2.697, 9.572, 21.875], [0.947, 6.907, 20.779], [7.916, 0.593, 16.36], [6.164, 6.865, 17.047], [2.702, 8.318, 20.29], [7.936, 3.031, 22.255], [4.45, 8.28, 22.248], [9.695, 5.797, 20.5], [2.53, 8.442, 18.087], [4.443, 1.66, 20.774], [1.152, 5.242, 15.827], [0.924, 7.283, 18.73], [3.78, 5.725, 14.974], [10.049, 4.557, 16.814], [0.952, 8.278, 22.246], [7.948, 1.848, 18.639], [2.695, 5.791, 20.489], [9.694, 9.576, 21.88], [10.506, 9.362, 15.614], [7.999, 7.179, 18.686], [0.945, 10.718, 22.305], [8.018, 5.952, 17.037], [4.416, 0.373, 17.002], [7.95, 4.335, 18.283], [2.691, 0.543, 20.486], [0.942, 1.659, 20.779], [2.693, 4.323, 21.882], [2.469, 4.668, 17.117], [6.196, 8.322, 20.29], [4.775, 4.1, 12.128], [9.892, 2.572, 13.824], [0.462, 2.445, 10.283], [2.83, 9.702, 16.443], [0.872, 6.375, 10.462], [6.541, 8.734, 14.412], [0.468, 0.298, 12.515], [5.815, 2.578, 13.948], [5.821, 7.4, 13.049], [4.362, 1.442, 11.99], [6.323, 3.94, 11.121], [10.303, 6.635, 14.43], [4.342, 6.06, 13.118], [7.122, 3.652, 14.72], [6.987, 2.243, 11.438], [7.342, 1.008, 13.451], [1.045, 8.924, 12.71]]}, "run_times": ["melt and quench of 2 cells with the learned potential PET-MAD, 64 runs (161 atoms): 2,047 to 5,762 s each on 4 vCPUs (AMD EPYC, Intel Xeon).", "r²SCAN relaxation, 128 runs (161 atoms): 95 to 1,109 s each on 16 vCPUs (AMD EPYC, Intel Xeon).", "HSE06 single point, 4 runs (161 atoms): 437 to 727 s each on 16 vCPUs (AMD EPYC, Intel Xeon)."]}